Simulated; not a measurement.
{"formula": "C4H8N10O2", "space_group": "P-1", "property": "relaxed structure and formation energy", "method": {"name": "r²SCAN+rVV10", "program": "dft", "known_error": "On molecular and organic crystals with hydrogen in our tests, none with a Hubbard U, it put 14 formation energies 0.1 eV per atom below their measured enthalpies, and made volumes 5% too small, on average. Its competing phases and elements may have used any of our builds. Put on one zero, their energies agreed within 0.13 meV per atom in nine of ten, but about one magnetic run in fifty ended in another state."}, "notes": ["The hull is built from a list of measured and predicted phases of these elements, in the same method. Most of those were relaxed by a learned potential and then loosely by DFT, which in a few left the potential's cell as it was.", "The formation energy leaves out zero-point energy, which matters with so much hydrogen, and in our tests those of compounds rich in N–H bonds lay 0.06 to 0.19 eV per atom below their measured enthalpies.", "The cohesive energy is relative to free atoms, and not to free molecules.", "An organic compound can lie far above the hull and still keep, since its bonds change only over high barriers.", "The groups are judged by their atoms' distances, and leave out bonds to metals.", "A label such as C1 counts that element's sites, in the structure's order.", "The formation energy is relative to graphite, H₂ molecules, O₂ molecules and N₂ molecules.", "Our list of phases has no other structure of this formula, so none was compared.", "In a crystal of molecules, the gap in r²SCAN+rVV10 was typically 35 to 45% narrower than by G₀W₀ in our tests."], "values": {"formation_energy_eV_per_atom": -0.077, "energy_above_hull_meV_per_atom": 317, "cohesive_energy_eV_per_atom": 4.38, "band_gap_eV": 2.17, "gap_is_direct": true, "least_direct_gap_eV": 2.17, "density_g_per_cm3": 1.77, "volume_Å3_per_atom": 8.92, "magnetic_order": "none", "covalent_groups_of_non_metals_per_formula_unit": {"C4H3N8O2": 1, "N2H5": 1}, "dimensions_of_bonding": 0, "is_polar": false, "nearest_neighbours_Å": {"H–N": 1.02, "C–H": 1.08, "C–O": 1.23, "N–N": 1.25, "C–N": 1.3}, "neighbours": {"C1 and C3": "1 H at 1.08 Å and 2 N at 1.30 to 1.38 Å (N–C–N 109 to 110°)", "C2 and C4": "1 O at 1.23 to 1.25 Å and 2 N at 1.33 to 1.41 Å", "H1 and H4": "1 C at 1.08 Å", "H2": "1 N at 1.02 Å, facing 1 N at 2.01 Å (N–H···N 174°)", "H3": "1 N at 1.02 Å, facing 1 O at 2.11 Å (N–H···O 156°)", "H5": "1 N at 1.06 Å, facing 1 N at 1.66 Å (N–H···N 178°)", "H6": "1 N at 1.04 Å, facing 1 O at 1.81 Å (N–H···O 160°)", "H7": "1 N at 1.04 Å, facing 1 N at 1.87 Å (N–H···N 154°)", "H8": "1 N at 1.04 Å, facing 1 O at 1.74 Å (N–H···O 163°)", "O1 and O2": "1 C at 1.23 to 1.25 Å", "N1 and N7": "1 N at 1.35 to 1.36 Å and 2 C at 1.38 to 1.41 Å", "N2, N9 and N10": "1 C at 1.30 to 1.33 Å and 1 N at 1.37 to 1.39 Å (C–N–N 107 to 109°)", "N3 and N6": "2 N at 1.25 to 1.36 Å (111 to 112° apart)", "N4": "1 H at 1.06 Å, 1 C at 1.35 Å and 1 N at 1.37 Å (C–N–N 113°)", "N5": "2 H at 1.02 Å (107° apart) and 1 N at 1.45 Å", "N8": "3 H at 1.04 Å and 1 N at 1.45 Å"}, "lowest_mixture_of_other_formulas": [{"formula": "NH4CH2O2N", "space_group": "Ibam", "share_of_atoms": 0.458, "formation_energy_eV_per_atom": -0.731, "structure_is_from": "the Materials Project"}, {"formula": "N2", "space_group": "P4_2/mnm", "share_of_atoms": 0.25, "formation_energy_eV_per_atom": -0.047, "structure_is_from": "the Materials Project"}, {"formula": "C3H6N6", "space_group": "P2_1/c", "share_of_atoms": 0.208, "formation_energy_eV_per_atom": -0.23}, {"formula": "C", "share_of_atoms": 0.083}], "energy_above_that_mixture_meV_per_atom": 317}, "measured": ["Measured at an unlisted temperature: a = 7.721 Å, b = 8.287 Å, c = 8.376 Å, α = 62.68°, β = 71.57° and γ = 83.25° (Zhu et al., Dalton transactions, 2016; COD 7037848). The relaxed volume is 5.1% smaller. In the measured cell, the relaxed fractional coordinates put every atom but H within 0.07 Å of its measured place, and every H within 0.31 Å. A measured place of H is often rough, above all where it was found with X-rays, which hardly see H and put it too near the atom that it is bonded to.", "Measured: volume 9.41 Å³/atom (296 K, diffraction)."], "structure": {"cell": {"a": 7.413, "b": 8.191, "c": 8.296, "alpha": 63.01, "beta": 72.63, "gamma": 82.6}, "sites": [["C", "2i", 0.022, 0.1757, 0.1916], ["C", "2i", 0.1247, 0.7576, 0.5636], ["C", "2i", 0.3343, 0.7688, 0.019], ["C", "2i", 0.4624, 0.696, 0.7784], ["H", "2i", 0.1094, 0.1918, 0.0548], ["H", "2i", 0.1613, 0.173, 0.7169], ["H", "2i", 0.1558, 0.3965, 0.6448], ["H", "2i", 0.2506, 0.7606, 0.1539], ["H", "2i", 0.2996, 1.0025, 0.4346], ["H", "2i", 0.4351, 0.3823, 0.7227], ["H", "2i", 0.4392, 0.1524, 0.786], ["H", "2i", 0.4593, 0.3071, 0.5582], ["O", "2i", 0.1745, 0.6793, 0.462], ["O", "2i", 0.4961, 0.6071, 0.6839], ["N", "2i", 0.0169, 0.2991, 0.2635], ["N", "2i", 0.1022, 0.9528, 0.6939], ["N", "2i", 0.118, 0.4552, 0.1915], ["N", "2i", 0.1894, 0.9142, 0.5447], ["N", "2i", 0.193, 0.2758, 0.7423], ["N", "2i", 0.2308, 0.4826, 0.0352], ["N", "2i", 0.3332, 0.6377, 0.9587], ["N", "2i", 0.3969, 0.2802, 0.6982], ["N", "2i", 0.4536, 0.8973, 0.8895], ["N", "2i", 0.466, 0.1449, 0.2606]], "relaxed_in": "r²SCAN+rVV10", "before_relaxation": {"source": "a measured one from the Crystallography Open Database", "space_group": "P-1", "cell": {"a": 7.721, "b": 8.287, "c": 8.376, "alpha": 62.68, "beta": 71.57, "gamma": 83.25}, "sites": [["C", "2i", 0.0185, 0.1716, 0.1968], ["C", "2i", 0.1295, 0.7619, 0.5627], ["C", "2i", 0.3294, 0.7616, 0.0207], ["C", "2i", 0.4578, 0.6921, 0.7811], ["H", "2i", 0.1, 0.18, 0.0842], ["H", "2i", 0.18, 0.201, 0.697], ["H", "2i", 0.186, 0.37, 0.64], ["H", "2i", 0.2562, 0.7569, 0.1349], ["H", "2i", 0.29, 0.994, 0.443], ["H", "2i", 0.4306, 0.3664, 0.7177], ["H", "2i", 0.432, 0.1725, 0.7728], ["H", "2i", 0.4457, 0.3019, 0.5792], ["O", "2i", 0.18, 0.6847, 0.4624], ["O", "2i", 0.4911, 0.6049, 0.6862], ["N", "2i", 0.0116, 0.2947, 0.2666], ["N", "2i", 0.1028, 0.9561, 0.6914], ["N", "2i", 0.1134, 0.452, 0.1929], ["N", "2i", 0.1926, 0.9167, 0.5428], ["N", "2i", 0.1999, 0.2747, 0.7439], ["N", "2i", 0.225, 0.4774, 0.0376], ["N", "2i", 0.3286, 0.6334, 0.9596], ["N", "2i", 0.3957, 0.2793, 0.6991], ["N", "2i", 0.448, 0.8895, 0.894], ["N", "2i", 0.4696, 0.1519, 0.2577]]}}, "notes_on_the_results": {"notes": ["DFT reaches this structure both by itself and after a learned potential has taken the relaxation's first steps. No distortion of lower symmetry was looked for, except any that an order of spins or orbitals brings, so the crystal may be unstable against one.", "Its volume ends 5% smaller than in the measured structure from which it began. The calculation leaves out thermal and zero-point expansion.", "The strongest bonds, judged by their lengths, form separate C₄H₃O₂N₈ and N₂H₅ groups, and the shortest contact between those is H–N at 1.66 Å. That joins two of one kind of part, and not parts of different kinds. Between atoms other than H it is N–N at 2.72 Å.", "The relaxed crystal is itself among the listed phases, and the Materials Project or the COD lists a sample in its space group.", "No moments survive from a start with parallel spins.", "The band gap is direct, at Γ."]}, "run_times": {"relaxation_and_ground_state": ["The learned potential PET-MAD, first guess at the structure, which DFT may not use (48 atoms): 46 s on 4 vCPUs (AMD EPYC).", "r²SCAN+rVV10 single point, 2 runs (48 atoms, 3×3×3 k-mesh, spin-polarised): 10 to 13 s each on 16 vCPUs.", "r²SCAN+rVV10 relaxation, 5 runs (48 atoms): from 9 s (3×3×3 k-mesh, 2 steps) to 27 s (100 k-points, 2 steps) on 16 vCPUs (AMD EPYC), summing to 96 s.", "r²SCAN+rVV10 single point with band energies, 2 runs (48 atoms, 3×3×3 k-mesh): 7 s (bands at 7 k-points) and 46 s (bands at 116 k-points) on 16 vCPUs.", "Together these used 49 vCPU-minutes."]}}